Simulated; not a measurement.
{"formula": "SrVTeO6", "space_group": "P-31c", "property": "relaxed structure and formation energy", "method": {"name": "r²SCAN", "program": "dft", "known_error": "On oxides and halides in our tests, it missed measured formation enthalpies by 0.07 eV per atom and volumes by 1% on average. Its competing phases and elements may have used any of our builds. Put on one zero, their energies agreed within 0.13 meV per atom in nine of ten, but about one magnetic run in fifty ended in another state."}, "notes": ["A learned potential took the relaxation's first steps, and DFT finished it. No distortion of lower symmetry was looked for, except any that an order of spins or orbitals brings, so the crystal may be unstable against one.", "The values with spin–orbit coupling rest on a further run, with no atom moved and the spins started along c. All the others leave it out.", "The hull is built from a list of measured and predicted phases of these elements, in the same method. Most of those were relaxed by a learned potential and then loosely by DFT, which in a few left the potential's cell as it was.", "In our tests the cohesive energies of 22 transition metals missed by 0.4 eV per atom on average, and a compound carries its elements' errors in proportion.", "Our list of phases has no other structure of this formula, so none was compared.", "Its gap is called direct or indirect in the zone of the magnetic cell, which is twice as large as the crystal's primitive cell and folds its bands.", "r²SCAN can choose the wrong magnetic order, or give one to a crystal that really has none."], "caution": "Some of these results are doubtful; see the notes after them.", "structure": {"cell": {"a": 5.165, "c": 10.699}, "sites": [["Sr", "2b", 0, 0, 0], ["V", "2c", "1/3", "2/3", 0.25], ["Te", "2d", "2/3", "1/3", 0.25], ["O", "12i", 0.0004, 0.3881, 0.6487]], "relaxed_in": "r²SCAN", "before_relaxation": {"source": "a calculated one from the Alexandria database", "space_group": "P-31c", "cell": {"a": 5.239, "c": 10.825}, "sites": [["Sr", "2b", 0, 0, 0], ["V", "2c", "1/3", "2/3", 0.25], ["Te", "2d", "2/3", "1/3", 0.25], ["O", "12i", 0.0019, 0.3869, 0.6485]]}}, "values": {"formation_energy_eV_per_atom": -2.227, "energy_above_hull_meV_per_atom": 22, "cohesive_energy_eV_per_atom": 5.09, "band_gap_eV": 0.89, "gap_is_direct": false, "least_direct_gap_eV": 0.91, "density_g_per_cm3": 4.87, "volume_Å3_per_atom": 13.73, "magnetic_order": "antiferromagnetic", "kind_of_order_is_decided_in_this_method": true, "net_moment_μB_per_formula_unit": 0.0, "formation_energy_with_spin_orbit_eV_per_atom": -2.219, "band_gap_with_spin_orbit_eV": 0.89, "dimensions_of_bonding": 3, "is_polar": false, "nearest_neighbours_Å": {"Te–O": 1.93, "V–O": 1.93, "Sr–O": 2.56}, "neighbours": {"Sr": "6 O at 2.56 Å [SrO₆ octahedron, angles 85 to 95°]", "V": "6 O at 1.93 Å [VO₆ octahedron, angles 79 to 100°]", "Te": "6 O at 1.93 Å [TeO₆ octahedron, angles 79 to 100°]", "O": "1 Te at 1.93 Å, 1 V at 1.93 Å (Te–O–V 101°) and 1 Sr at 2.56 Å"}, "lowest_mixture_of_other_formulas": [{"formula": "SrV2O6", "space_group": "Pnma", "share_of_atoms": 0.5, "formation_energy_eV_per_atom": -2.821, "structure_is_from": "the Materials Project"}, {"formula": "SrTe3O8", "space_group": "P4_2/m", "share_of_atoms": 0.333, "formation_energy_eV_per_atom": -1.535, "structure_is_from": "the Materials Project"}, {"formula": "SrTeO4", "space_group": "Pbcn", "share_of_atoms": 0.167, "formation_energy_eV_per_atom": -1.962, "structure_is_from": "the Materials Project"}], "energy_above_that_mixture_meV_per_atom": 22}, "notes_on_the_results": {"notes": ["Through its 6 O, Sr shares corners with 6 V and 6 Te. Through its 6 O, V shares edges with 3 Te, and corners with 6 Sr. Through its 6 O, Te shares edges with 3 V, and corners with 6 Sr.", "The formation energy is relative to fcc Sr (ferromagnetic in r²SCAN, unlike the real metal; the moments lower that metal by about 8 meV per Sr atom), bcc V, trigonal Te and O₂ molecules.", "The relaxed crystal is itself among the listed phases, one from Alexandria.", "Without a U, the gap in r²SCAN of a compound with moments on an open d shell can be several times too narrow."]}, "run_times": {"relaxation_and_ground_state": ["The learned potential PET-OMat, first guess at the structure, which DFT may not use (18 atoms): 8 s on 4 vCPUs (AMD EPYC).", "r²SCAN single point, 5 runs (18 atoms): from 8 s (108 k-points, light settings) to 17 s (108 k-points, spin-polarised, light settings) on 4 vCPUs (AMD EPYC), summing to 63 s.", "r²SCAN single point, 7 runs (spin-polarised): from 11 s (18 atoms, 196 k-points) to 48 s (36 atoms, 128 k-points) on 16 vCPUs (AMD EPYC), summing to 2.3 min.", "r²SCAN relaxation, 2 runs (spin-polarised, 6 steps): 14 s (18 atoms, 75 k-points) and 40 s (36 atoms, 54 k-points) on 16 vCPUs (AMD EPYC).", "r²SCAN single point with band energies, 3 runs (36 atoms, spin-polarised): from 20 s (36 k-points, bands at 12 k-points) to 1.9 min (128 k-points, bands at 111 k-points) on 16 vCPUs (AMD EPYC), summing to 3.4 min.", "r²SCAN+SOC single point with band energies (36 atoms, 36 k-points, bands at 12 k-points): 79 s on 16 vCPUs (AMD EPYC).", "Together these used 2.2 vCPU-hours."]}}